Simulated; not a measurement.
{"material": "K₀.₅Na₀.₅SbO₃/AgNbO₃ on AgNbO₃(001)", "family": "junctions of perovskite oxides", "design": {"substrate": "AgNbO3", "face": "001", "first": "K0.5Na0.5SbO3", "second": "AgNbO3"}, "junction": "K₀.₅Na₀.₅SbO₃/AgNbO₃ on AgNbO₃(001)", "structure": "perovskite", "substrate": "AgNbO₃", "face": "(001)", "method": {"program": "dft", "version": "0.2.0 for most permittivities and relaxations of superlattices", "settings": "PAW at 520 eV. Each layer is relaxed in r²SCAN as a strained bulk crystal. Its band edges are those of a dielectric-dependent hybrid, which is PBE0 with its share of exact exchange set once to the inverse of the layer's electronic permittivity in r²SCAN. r²SCAN adds the shifts from a finer k-mesh and from spin–orbit coupling. The potentials at the atoms of an r²SCAN superlattice line up the two layers, whose middles are held while the interfaces relax, and the barriers are the mean of its two interfaces'."}, "check_against_measurements": {"summary": "The barrier for holes was compared with five measured junctions (Schafranek et al., 2011; Treske et al., 2015; Baniecki et al., 2017; Kim et al., 2019; Hoffmann et al., 2026), which are too few for a verdict. Two of the five are photoemission values that their authors think 0.3 and 0.4 eV too small, and two more junctions were left out since laboratories disagree. Its mean error was 0.58 eV in a value, more than the measured values' mean size of 0.34 eV, and 0.43 eV in a change between two junctions, which beats predicting no change (0.73 eV) only through one of the five. Two barriers calculated as 1.1 eV were measured as 0.16 and 0.30 eV, and one calculated as −0.54 eV as 0.15 eV. HSE06, which hadn't been chosen beforehand, did better on the same five, with 0.37 eV in a value and 0.16 eV in a change. The barrier for electrons did worse than predicting no change, with a mean error of 1.2 eV on six junctions, whose values were derived from valence offsets and gaps, or from tunnelling fits that their authors call underestimates (Kim et al., 2017 and 2019; Cho et al., 2021). Alloys and the gaps are unchecked.", "properties": {"barrier for holes": {"bar": "missed, with too few cases, an error in a change of 0.43 eV, against a bar of 0.35 and 0.73 for predicting no change, and an error in a value of 0.58 eV, against a bar of 0.17", "least_change_taken_as_resolved": "0.75 eV"}}, "failed": {"barrier for electrons": "an error in a change of 0.83 eV, against a bar of 0.13 and 0.27 for predicting no change"}}, "warnings": "An alloy is one small ordered cell, the interfaces are undoped, and the atoms don't vibrate. Whether a layer could be grown, or would relax its strain, separate or take another structure, is untested. Each bulk layer keeps a centre of inversion, so a ferroelectric is calculated unpolarised. The superlattice's free planes can polarise. In five junctions with a titanate, barring their moves in the plane changed the r²SCAN line-up by up to 0.05 eV. Relaxed in the DFT code's r²SCAN, eleven alloys' lattice constants lay from 0.1% below to 0.8% above the interpolated ones, so an alloy's strains can be out by that much. Two B cations in equal amounts are in rock-salt order, whose gap may be far from a random alloy's. The layers share an AO plane at one interface and a BO₂ plane at the other, and the barriers are the mean of the two. Those planes leave no charge even where the cations' valences differ, so any electron gas is left out.", "definitions": "The barrier for electrons is the second layer's conduction edge less the first's, and that for holes is the first's valence edge less the second's. Of the four methods, the last is the result, and the only one that the check against measurements speaks of. The substrate only sets the lattice in the plane. Strain is positive under tension, against a lattice that in an alloy is interpolated linearly between calculated ones.", "barriers_from_the_first_layer_into_the_second_eV": {"r²SCAN": {"electrons": 1.089, "holes": -0.591}, "HSE06": {"electrons": 1.375, "holes": -0.651}, "dielectric-dependent hybrid": {"electrons": 1.178, "holes": -1.243}, "that hybrid with spin–orbit coupling": {"electrons": 1.175, "holes": -1.31}}, "calculated_alignment": "staggered (type II)", "layers": [{"material": "K₀.₅Na₀.₅SbO₃", "is_an_ordered_model_of_an_alloy": true, "strains_along_the_cell_vectors_in_the_plane_percent": [0.71, 0.71], "principal_strains_in_the_plane_percent": [0.71, 0.71], "strain_along_the_growth_percent": 0.37, "mean_bonds_A": {"Sb–O": 1.986}, "mean_B_O_B_angles_degrees": {"in the plane": 163.3, "across the plane": 161.8}, "electronic_permittivity_r2scan": 4.27, "share_of_exact_exchange": 0.234, "orbitals_of_the_edges_r2scan": {"valence": {"O 2p": 0.999}, "conduction": {"O 2s": 0.144, "O 2p": 0.51, "Sb 5s": 0.317, "K 4s": 0.012, "Na 3s": 0.014}}, "gap_eV": {"r²SCAN": 1.042, "HSE06": 1.827, "dielectric-dependent hybrid": 2.394, "that hybrid with spin–orbit coupling": 2.399}, "structure_before_relaxing_A": {"symbols": ["O", "O", "O", "O", "O", "O", "O", "O", "O", "O", "O", "O", "Sb", "Sb", "Sb", "Sb", "K", "Na", "K", "Na"], "cell": [[5.555, 0.0, 0.0], [0.0, 5.555, 0.0], [0.0, 0.0, 7.768093]], "positions": [[1.249875, 1.527625, -0.194197], [4.027375, 1.249875, 0.194197], [1.527625, 4.305125, -0.194197], [4.305125, 4.027375, 0.194197], [0.277757, 0.0, 1.942023], [2.499743, 2.7775, 1.942023], [1.249875, 1.527625, 4.078244], [4.027375, 1.249875, 3.689849], [1.527625, 4.305125, 4.078244], [4.305125, 4.027375, 3.689849], [-0.277757, 0.0, 5.826069], [3.055257, 2.7775, 5.826069], [0.0, 0.0, 0.0], [2.7775, 2.7775, 0.0], [0.0, 0.0, 3.884046], [2.7775, 2.7775, 3.884046], [2.7775, 0.0, 1.942023], [0.0, 2.7775, 1.942023], [2.7775, 0.0, 5.826069], [0.0, 2.7775, 5.826069]]}, "structure_after_relaxing_A": {"symbols": ["O", "O", "O", "O", "O", "O", "O", "O", "O", "O", "O", "O", "Sb", "Sb", "Sb", "Sb", "K", "Na", "K", "Na"], "cell": [[5.555, 0.0, 0.0], [0.0, 5.555, 0.0], [0.0, 0.0, 7.830194]], "positions": [[1.208366, 1.569164, 7.543947], [4.028439, 1.250936, -0.000337], [1.526561, 4.304064, 7.830531], [4.346634, 3.985836, 0.286247], [0.153964, 0.272373, 1.957548], [2.505239, 2.62312, 1.957548], [1.208366, 1.569164, 4.201344], [4.028439, 1.250936, 3.915434], [1.526561, 4.304064, 3.91476], [4.346634, 3.985836, 3.62885], [5.401036, -0.272373, 5.872645], [3.049761, 2.93188, 5.872645], [-0.0, 0.0, -0.0], [2.7775, 2.7775, -0.0], [-0.0, 0.0, 3.915097], [2.7775, 2.7775, 3.915097], [2.815111, -0.037561, 1.957548], [0.056517, 2.722507, 1.957548], [2.739889, 0.037561, 5.872645], [-0.056517, 2.832493, 5.872645]]}}, {"material": "AgNbO₃", "is_an_ordered_model_of_an_alloy": false, "strains_along_the_cell_vectors_in_the_plane_percent": [0.0, 0.0], "principal_strains_in_the_plane_percent": [-0.0, -0.0], "strain_along_the_growth_percent": 0.13, "mean_bonds_A": {"Nb–O": 1.994}, "mean_B_O_B_angles_degrees": {"in the plane": 159.8, "across the plane": 162.0}, "electronic_permittivity_r2scan": 7.18, "share_of_exact_exchange": 0.139, "orbitals_of_the_edges_r2scan": {"valence": {"O 2p": 0.429, "Ag 4d": 0.57}, "conduction": {"Nb 4d": 0.999}}, "gap_eV": {"r²SCAN": 1.54, "HSE06": 2.551, "dielectric-dependent hybrid": 2.328, "that hybrid with spin–orbit coupling": 2.263}, "structure_before_relaxing_A": {"symbols": ["O", "O", "O", "O", "O", "O", "O", "O", "O", "O", "O", "O", "Nb", "Nb", "Nb", "Nb", "Ag", "Ag", "Ag", "Ag"], "cell": [[5.555, 0.0, 0.0], [0.0, 5.555, 0.0], [0.0, 0.0, 7.856]], "positions": [[1.249875, 1.527625, -0.196399], [4.027375, 1.249875, 0.196399], [1.527625, 4.305125, -0.196399], [4.305125, 4.027375, 0.196399], [0.277752, 0.0, 1.964], [2.499748, 2.7775, 1.964], [1.249875, 1.527625, 4.124399], [4.027375, 1.249875, 3.731601], [1.527625, 4.305125, 4.124399], [4.305125, 4.027375, 3.731601], [-0.277752, 0.0, 5.892], [3.055252, 2.7775, 5.892], [0.0, 0.0, 0.0], [2.7775, 2.7775, 0.0], [0.0, 0.0, 3.928], [2.7775, 2.7775, 3.928], [2.7775, 0.0, 1.964], [0.0, 2.7775, 1.964], [2.7775, 0.0, 5.892], [0.0, 2.7775, 5.892]]}, "structure_after_relaxing_A": {"symbols": ["O", "O", "O", "O", "O", "O", "O", "O", "O", "O", "O", "O", "Nb", "Nb", "Nb", "Nb", "Ag", "Ag", "Ag", "Ag"], "cell": [[5.555, 0.0, 0.0], [0.0, 5.555, 0.0], [0.0, 0.0, 7.865881]], "positions": [[1.192891, 1.581412, 7.648283], [3.970391, 1.196088, 0.217598], [1.584609, 4.358912, 7.648283], [4.362109, 3.973588, 0.217598], [0.306231, 0.05318, 1.96647], [2.471269, 2.83068, 1.96647], [1.192891, 1.581412, 4.150538], [3.970391, 1.196088, 3.715343], [1.584609, 4.358912, 4.150538], [4.362109, 3.973588, 3.715343], [5.248769, -0.05318, 5.899411], [3.083731, 2.72432, 5.899411], [0.0, -0.0, 0.0], [2.7775, 2.7775, 0.0], [0.0, -0.0, 3.932941], [2.7775, 2.7775, 3.932941], [2.779173, -0.045873, 1.96647], [-0.001673, 2.731627, 1.96647], [2.775827, 0.045873, 5.899411], [0.001673, 2.823373, 5.899411]]}}], "superlattice": {"thicknesses_A": {"AgNbO₃": 21.6, "K₀.₅Na₀.₅SbO₃": 25.4}, "atoms_held": [1, 3, 6, 8, 11, 14, 17, 20, 23, 26, 29, 31, 34, 36, 39, 42, 45, 48, 51, 53, 56, 59, 63, 66, 70, 73, 76, 79, 82, 85, 89, 92, 95, 98, 102, 105, 108, 111, 115, 118], "structure_before_relaxing_A": {"symbols": ["O", "O", "O", "O", "O", "O", "O", "O", "O", "O", "O", "O", "O", "O", "O", "O", "O", "O", "O", "O", "O", "O", "O", "O", "O", "O", "O", "O", "O", "O", "O", "O", "O", "Nb", "Nb", "Nb", "Nb", "Nb", "Nb", "Nb", "Nb", "Nb", "Nb", "Nb", "Ag", "Ag", "Ag", "Ag", "Ag", "Ag", "Ag", "Ag", "Ag", "Ag", "Ag", "O", "O", "O", "O", "O", "O", "O", "O", "O", "O", "O", "O", "O", "O", "O", "O", "O", "O", "O", "O", "O", "O", "O", "O", "O", "O", "O", "O", "O", "O", "O", "O", "O", "O", "O", "O", "O", "O", "O", "Sb", "Sb", "Sb", "Sb", "Sb", "Sb", "Sb", "Sb", "Sb", "Sb", "Sb", "Sb", "Sb", "K", "K", "K", "Na", "Na", "Na", "K", "K", "K", "K", "Na", "Na", "Na"], "cell": [[5.555, 0.0, 0.0], [0.0, 5.555, 0.0], [0.0, 0.0, 47.079303]], "positions": [[1.192891, 1.581412, 46.861705], [1.192891, 1.581412, 7.648283], [1.192891, 1.581412, 15.514164], [3.970391, 1.196088, 8.083479], [3.970391, 1.196088, 15.94936], [1.584609, 4.358912, 46.861705], [1.584609, 4.358912, 7.648283], [1.584609, 4.358912, 15.514164], [4.362109, 3.973588, 8.083479], [4.362109, 3.973588, 15.94936], [0.306231, 0.05318, 1.96647], [0.306231, 0.05318, 9.832351], [0.306231, 0.05318, 17.698232], [2.471269, 2.83068, 1.96647], [2.471269, 2.83068, 9.832351], [2.471269, 2.83068, 17.698232], [1.192891, 1.581412, 4.150538], [1.192891, 1.581412, 12.016419], [1.192891, 1.581412, 19.8823], [3.970391, 1.196088, 3.715343], [3.970391, 1.196088, 11.581224], [3.970391, 1.196088, 19.447105], [1.584609, 4.358912, 4.150538], [1.584609, 4.358912, 12.016419], [1.584609, 4.358912, 19.8823], [4.362109, 3.973588, 3.715343], [4.362109, 3.973588, 11.581224], [4.362109, 3.973588, 19.447105], [5.248769, 5.50182, 5.899411], [5.248769, 5.50182, 13.765292], [3.083731, 2.72432, 5.899411], [3.083731, 2.72432, 13.765292], [3.083731, 2.72432, 21.631173], [0.0, 0.0, -0.0], [0.0, 0.0, 7.865881], [0.0, 0.0, 15.731762], [2.7775, 2.7775, 7.865881], [2.7775, 2.7775, 15.731762], [0.0, 0.0, 3.932941], [0.0, 0.0, 11.798822], [0.0, 0.0, 19.664703], [2.7775, 2.7775, 3.932941], [2.7775, 2.7775, 11.798822], [2.7775, 2.7775, 19.664703], [2.779173, 5.509127, 1.96647], [2.779173, 5.509127, 9.832351], [2.779173, 5.509127, 17.698232], [5.553327, 2.731627, 1.96647], [5.553327, 2.731627, 9.832351], [5.553327, 2.731627, 17.698232], [2.775827, 0.045873, 5.899411], [2.775827, 0.045873, 13.765292], [0.001673, 2.823373, 5.899411], [0.001673, 2.823373, 13.765292], [0.001673, 2.823373, 21.631173], [1.208366, 1.569164, 23.302474], [1.208366, 1.569164, 31.132668], [1.208366, 1.569164, 38.962862], [4.028439, 1.250936, 23.588384], [4.028439, 1.250936, 31.418578], [4.028439, 1.250936, 39.248772], [4.028439, 1.250936, 47.078966], [1.526561, 4.304064, 23.589058], [1.526561, 4.304064, 31.419252], [1.526561, 4.304064, 39.249446], [4.346634, 3.985836, 23.874968], [4.346634, 3.985836, 31.705162], [4.346634, 3.985836, 39.535356], [4.346634, 3.985836, 0.286247], [0.153964, 0.272373, 25.546269], [0.153964, 0.272373, 33.376463], [0.153964, 0.272373, 41.206657], [2.505239, 2.62312, 25.546269], [2.505239, 2.62312, 33.376463], [2.505239, 2.62312, 41.206657], [1.208366, 1.569164, 27.790065], [1.208366, 1.569164, 35.620259], [1.208366, 1.569164, 43.450453], [4.028439, 1.250936, 27.504155], [4.028439, 1.250936, 35.334349], [4.028439, 1.250936, 43.164543], [1.526561, 4.304064, 27.503481], [1.526561, 4.304064, 35.333675], [1.526561, 4.304064, 43.163869], [4.346634, 3.985836, 27.217571], [4.346634, 3.985836, 35.047765], [4.346634, 3.985836, 42.877959], [5.401036, 5.282627, 21.631172], [5.401036, 5.282627, 29.461366], [5.401036, 5.282627, 37.29156], [5.401036, 5.282627, 45.121754], [3.049761, 2.93188, 29.461366], [3.049761, 2.93188, 37.29156], [3.049761, 2.93188, 45.121754], [0.0, -0.0, 23.588721], [0.0, -0.0, 31.418915], [0.0, -0.0, 39.249109], [2.7775, 2.7775, 23.588721], [2.7775, 2.7775, 31.418915], [2.7775, 2.7775, 39.249109], [2.7775, 2.7775, 0.0], [0.0, -0.0, 27.503818], [0.0, -0.0, 35.334012], [0.0, -0.0, 43.164206], [2.7775, 2.7775, 27.503818], [2.7775, 2.7775, 35.334012], [2.7775, 2.7775, 43.164206], [2.815111, 5.517439, 25.546269], [2.815111, 5.517439, 33.376463], [2.815111, 5.517439, 41.206657], [0.056517, 2.722507, 25.546269], [0.056517, 2.722507, 33.376463], [0.056517, 2.722507, 41.206657], [2.739889, 0.037561, 21.631172], [2.739889, 0.037561, 29.461366], [2.739889, 0.037561, 37.29156], [2.739889, 0.037561, 45.121754], [5.498483, 2.832493, 29.461366], [5.498483, 2.832493, 37.29156], [5.498483, 2.832493, 45.121754]]}, "structure_after_relaxing_A": {"symbols": ["O", "O", "O", "O", "O", "O", "O", "O", "O", "O", "O", "O", "O", "O", "O", "O", "O", "O", "O", "O", "O", "O", "O", "O", "O", "O", "O", "O", "O", "O", "O", "O", "O", "Nb", "Nb", "Nb", "Nb", "Nb", "Nb", "Nb", "Nb", "Nb", "Nb", "Nb", "Ag", "Ag", "Ag", "Ag", "Ag", "Ag", "Ag", "Ag", "Ag", "Ag", "Ag", "O", "O", "O", "O", "O", "O", "O", "O", "O", "O", "O", "O", "O", "O", "O", "O", "O", "O", "O", "O", "O", "O", "O", "O", "O", "O", "O", "O", "O", "O", "O", "O", "O", "O", "O", "O", "O", "O", "O", "Sb", "Sb", "Sb", "Sb", "Sb", "Sb", "Sb", "Sb", "Sb", "Sb", "Sb", "Sb", "Sb", "K", "K", "K", "Na", "Na", "Na", "K", "K", "K", "K", "Na", "Na", "Na"], "cell": [[5.555, 0.0, 0.0], [0.0, 5.555, 0.0], [0.0, 0.0, 47.079303]], "positions": [[1.254473, 1.529878, 46.824781], [1.192891, 1.581412, 7.648283], [1.163717, 1.604836, 15.495526], [3.970391, 1.196088, 8.083479], [3.921086, 1.154496, 15.905423], [1.425402, 4.244079, 46.957137], [1.584609, 4.358912, 7.648283], [1.605638, 4.378242, 15.549848], [4.362109, 3.973588, 8.083479], [4.396509, 3.942784, 15.960006], [0.292, 0.099681, 1.979988], [0.306231, 0.05318, 9.832351], [0.253129, 0.110209, 17.693126], [2.441846, 2.753485, 1.975861], [2.471269, 2.83068, 9.832351], [2.50986, 2.727235, 17.680254], [1.157844, 1.615682, 4.191354], [1.192891, 1.581412, 12.016419], [1.199245, 1.566341, 19.897976], [3.929213, 1.167819, 3.753259], [3.970391, 1.196088, 11.581224], [3.957744, 1.180965, 19.520295], [1.609251, 4.390653, 4.137171], [1.584609, 4.358912, 12.016419], [1.553604, 4.327459, 19.691334], [4.387049, 3.954599, 3.696769], [4.362109, 3.973588, 11.581224], [4.342993, 3.982648, 19.433285], [5.25308, 5.471786, 5.906175], [5.248769, 5.50182, 13.765292], [3.07855, 2.733703, 5.89373], [3.083731, 2.72432, 13.765292], [3.019023, 2.884731, 21.635731], [0.009019, 0.030116, 0.021598], [0.0, 0.0, 7.865881], [-0.033514, 0.170307, 15.723099], [2.7775, 2.7775, 7.865881], [2.814858, 2.935756, 15.727929], [-0.027451, 0.181898, 3.947309], [0.0, 0.0, 11.798822], [-0.014885, 0.146351, 19.65563], [2.810399, 2.950374, 3.931241], [2.7775, 2.7775, 11.798822], [2.795104, 2.919757, 19.637724], [2.754736, 5.581759, 1.962086], [2.779173, 5.509127, 9.832351], [2.718957, 5.613393, 17.688084], [5.557507, 2.802374, 1.94147], [5.553327, 2.731627, 9.832351], [5.624057, 2.841032, 17.703087], [2.743532, 0.108817, 5.916626], [2.775827, 0.045873, 13.765292], [0.025305, 2.893599, 5.92114], [0.001673, 2.823373, 13.765292], [-0.002883, 2.855242, 21.645933], [1.202559, 1.58674, 23.328626], [1.208366, 1.569164, 31.132668], [1.20287, 1.571048, 38.967426], [4.009688, 1.240726, 23.641928], [4.028439, 1.250936, 31.418578], [4.024369, 1.25055, 39.274905], [4.044382, 1.316242, 47.245506], [1.552142, 4.337113, 23.576457], [1.526561, 4.304064, 31.419252], [1.528304, 4.309078, 39.229862], [4.351248, 3.993988, 23.910682], [4.346634, 3.985836, 31.705162], [4.345758, 3.984822, 39.537421], [4.208791, 4.115067, 0.25121], [0.168835, 0.268313, 25.558052], [0.153964, 0.272373, 33.376463], [0.178998, 0.242507, 41.209511], [2.487591, 2.641781, 25.556311], [2.505239, 2.62312, 33.376463], [2.478916, 2.663478, 41.21321], [1.212207, 1.566834, 27.799188], [1.208366, 1.569164, 35.620259], [1.221124, 1.575714, 43.444993], [4.03448, 1.261306, 27.501521], [4.028439, 1.250936, 35.334349], [4.031728, 1.26509, 43.101602], [1.519717, 4.300871, 27.526611], [1.526561, 4.304064, 35.333675], [1.522246, 4.304464, 43.260763], [4.341252, 3.993279, 27.224717], [4.346634, 3.985836, 35.047765], [4.350515, 3.995577, 42.902874], [5.398828, 5.375043, 21.634403], [5.394769, 5.285673, 29.465575], [5.401036, 5.282627, 37.29156], [5.376573, 5.447042, 45.124138], [3.055017, 2.931765, 29.465299], [3.049761, 2.93188, 37.29156], [3.103562, 2.874165, 45.135669], [-0.004224, 0.004518, 23.603579], [0.0, 0.0, 31.418915], [-0.001392, -0.002549, 39.249625], [2.789328, 2.791375, 23.603571], [2.7775, 2.7775, 31.418915], [2.771942, 2.779985, 39.252824], [2.753584, 2.800407, 0.018288], [-0.000576, 0.001694, 27.512], [0.0, 0.0, 35.334012], [0.000966, 0.015214, 43.165981], [2.775767, 2.781328, 27.511583], [2.7775, 2.7775, 35.334012], [2.785247, 2.784677, 43.173807], [2.807991, 5.521494, 25.569569], [2.815111, 5.517439, 33.376463], [2.805445, 5.511011, 41.216424], [0.050048, 2.715115, 25.569573], [0.056517, 2.722507, 33.376463], [0.035871, 2.710059, 41.214208], [2.739215, 0.088346, 21.62192], [2.741762, 0.039885, 29.464797], [2.739889, 0.037561, 37.29156], [2.769534, 0.057353, 45.153335], [5.50161, 2.835416, 29.464802], [5.498483, 2.832493, 37.29156], [5.540507, 2.871162, 45.094712]]}}, "run_times": ["r²SCAN relaxation of a strained layer in the DFT code, 4 runs (20 atoms): 25 to 103 s each on 16 vCPUs (AMD EPYC, Intel Xeon).", "r²SCAN bands and permittivity of a strained layer in the DFT code, 2 runs (20 atoms): 60 s each on 16 vCPUs (AMD EPYC).", "r²SCAN, HSE06, dielectric-dependent hybrid and spin–orbit levels of a strained layer in the DFT code, 2 runs (20 atoms): 115 to 147 s each on 16 vCPUs (AMD EPYC, Intel Xeon).", "r²SCAN relaxation of the superlattice (120 atoms): 408 s on 16 vCPUs (Intel Xeon)."]}